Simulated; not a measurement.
{"formula": "RuSi", "space_group": "P2_13", "property": "a dopant's or impurity's charge states, levels and formation energy", "of": {"defect": "Br on Si's site"}, "series": ["Guests on Si's site in RuSi (P2_13)", "Br on Si's site in different crystals"], "results": {"r²SCAN": {"method": {"name": "r²SCAN supercell at one k-point, searched from several starting structures in PBEsol, corrected for its size, and set against HSE06's band edges, with the energies of the states that are stable or nearly so from a larger supercell of 160 atoms at four k-points", "program": "VASP 6.6.1 for the supercells and the alignment of the band edges, and our DFT code for the host's permittivities, gap in HSE06 and competing phases, with our own scripts for the search, the relaxations and the size correction", "known_error": "As it's run here, against 16 measured levels of s and p elements on a site (12 in Si or Ge), this method was 0.09 eV off on average, or 7% of the gap (34% at worst), where guessing mid-gap is 31% off. That passed our mark. It gave no value for 2 more. For impurities of all sorts it missed our pass mark in Ge, since it lacked over a fifth of the levels and it often mistook the change from one guest to another: 29 levels were 24% of the gap off on average, and mostly too high. The tests of the method as it's run here weren't blind: the calculation, and our rules for which values count, were refined after results on those cases had been seen, though nothing was fitted to them. Formation energies were checked only for 8 interstitial 3d metals in Si, and were 0.43 eV (16%) from measured ones on average, and mostly too low.", "formation_energies": "They are VASP's, all lowered by 0.01 eV, which is our DFT code's difference from it on single points at a charge of +1, each with its own elements. That is because VASP's PAW files here are lighter."}, "values": {"host_band_gap_in_HSE06_eV": 0.74, "stable_charges": [1, 0], "further_charges_may_be_stable": true, "transition_levels": [{"charges": "+1/0", "above_valence_band_eV": 0.65, "below_conduction_band_eV": 0.09, "kind": "probably a shallow donor"}], "formation_energy_with_fermi_level_at_valence_band_top_eV": {"+3": 4.92, "+1": 4.69, "0": 5.34}, "formation_energy_with_fermi_level_in_mid_gap_eV": 5.06, "growth_for_these_energies": {"favours_the_defect": "most", "chemical_potentials_from_elements_at_0_K_eV": {"Br": -1.08, "Si": -1.32}, "in_equilibrium_with": ["Br₂ gas at 1000 K and 1 bar", "elemental Ru"]}, "unpaired_electrons": {"+1": 0, "0": 1}}, "bader_charges": {"method": "Bader's partition of r²SCAN's density in our DFT code, on VASP's structures and spins, in units of e. They are usually much smaller than formal charges.", "by_the_cell's_charge": {"+1": {"guest": -0.23, "atom_that_it_replaces": 0.77, "nearest_neighbours": [{"element": "Ru", "count": 7, "mean_charge": -0.61, "in_the_perfect_crystal": -0.77}]}, "0": {"guest": -0.25, "atom_that_it_replaces": 0.77, "nearest_neighbours": [{"element": "Ru", "count": 7, "mean_charge": -0.64, "in_the_perfect_crystal": -0.77}]}}}, "second_code": {"method": "Our DFT code repeated the stable states in r²SCAN as single points on VASP's structures and spins, with its own PAW files and its own energies of the elements. It then searched each for a lower electronic state, with the spin free and the atoms held. The structures, the band edges, any change in a larger supercell and any hydrogen-like estimate are taken from the first calculation, so those aren't checked.", "levels_above_valence_band": {"(+1/0)": {"VASP_eV": 0.65, "dft_eV": 0.65, "difference_as_percent_of_the_gap": -0.4}}, "formation_energy_from_the_elements_in_mid_gap": {"VASP_eV": 5.31, "dft_eV": 5.3, "difference_as_percent": -0.1}, "search_by_charge": {"+1": "It found no state more than 0.05 eV lower.", "0": "It found no state more than 0.05 eV lower."}}}, "HSE06": {"method": {"name": "HSE06 supercell at one k-point, with the atoms relaxed from where r²SCAN left them after a search in PBEsol, and also from where the other hybrid did, and corrected for its size, with r²SCAN's changes of energy in a larger supercell of 160 atoms at four k-points", "program": "Our DFT code, after the semilocal runs in VASP 6.6.1, with our own scripts for the search, the relaxations and the size correction", "known_error": "As it's run here, against 18 measured levels of s and p elements on a site (13 in Si or Ge), this method was 0.08 eV off on average, or 9% of the gap (36% at worst), and mostly too high, where guessing mid-gap is 32% off. That passed our mark. For impurities of all sorts it missed our pass mark in Ge, since it lacked over a fifth of the levels and it often mistook the change from one guest to another: 30 levels were 24% of the gap off on average, and mostly too high. The tests of the method as it's run here weren't blind: the calculation, and our rules for which values count, were refined after results on those cases had been seen, though nothing was fitted to them."}, "values": {"host_band_gap_eV": 0.74, "stable_charges": [1, 0], "further_charges_may_be_stable": true, "transition_levels": [{"charges": "+1/0", "above_valence_band_eV": 0.43, "below_conduction_band_eV": 0.32, "doubt": "One of its states may have a widely spread carrier, so it is less sure"}]}}, "DD-RSH-CAM": {"method": {"name": "DD-RSH-CAM supercell at one k-point, with the atoms relaxed from where r²SCAN left them after a search in PBEsol, and also from where the other hybrid did, and corrected for its size, with r²SCAN's changes of energy in a larger supercell of 160 atoms at four k-points", "program": "Our DFT code, after the semilocal runs in VASP 6.6.1, with our own scripts for the search, the relaxations and the size correction", "known_error": "As it's run here, against 16 measured levels of s and p elements on a site (13 in Si or Ge), this method was 0.10 eV off on average, or 10% of the gap (42% at worst), and mostly too high, where guessing mid-gap is 31% off. That passed our mark. It gave no value for 2 more. For impurities of all sorts it missed our pass mark in Ge, since it lacked over a fifth of the levels and it often mistook the change from one guest to another: 30 levels were 23% of the gap off on average, and mostly too high. The tests of the method as it's run here weren't blind: the calculation, and our rules for which values count, were refined after results on those cases had been seen, though nothing was fitted to them."}, "values": {"host_band_gap_eV": 0.47, "stable_charges": [1, 0], "further_charges_may_be_stable": true, "transition_levels": [{"charges": "+1/0", "above_valence_band_eV": 0.25, "below_conduction_band_eV": 0.21, "doubt": "One of its states may have a widely spread carrier, so it is less sure"}]}}}, "formation_energy_from_the_elements_in_mid_gap": {"about": "The guest comes from its element at 0 K, and any atom that it replaces returns to its own, so no compound limits their chemical potentials. The Fermi level is in the middle of HSE06's gap, and each method has its own lowest charge there. The elements have r²SCAN's structures and magnetic orders in each method, but for weak moments and moves worth under 0.05 eV, and any change that r²SCAN found in a larger supercell is added in each. Unless it's noted otherwise, the r²SCAN and rev-vdW-DF2 values are VASP's, shifted by our DFT code's difference from it on single points in r²SCAN. The HSE06 value comes from the same code and supercells as its levels, with no dispersion forces. The rev-vdW-DF2 value comes from single points in VASP on r²SCAN's structures and spins, at each charge within 0.5 eV of the lowest in r²SCAN. HSE06's and rev-vdW-DF2's formation energies haven't been checked against measurements.", "r²SCAN": {"program": "VASP, shifted towards our DFT code", "charge": 1, "energy_eV": 5.3}, "HSE06": {"program": "our DFT code", "charge": 1, "energy_eV": 5.73, "by_charge_with_fermi_level_at_valence_band_top_eV": {"+1": 5.36, "0": 5.79}}, "rev-vdW-DF2": {"program": "VASP, shifted towards our DFT code", "charge": 1, "energy_eV": 4.89}, "agreement": {"on_the_sign": "they agree", "spread_eV": 0.84, "spread_as_percent_of_the_mean_size": 16}}, "explaining_quantities": {"about": "These are for the first supercell, and the charges that came out stable, except those whose energy is only an estimate. Each functional relaxes from the last one's structure, and stops once it's predicted to gain under 8 meV more (16 in r²SCAN, after its first step), so distances may be a few hundredths of an Å off its own minimum, or still the last one's. One k-point can split bonds that should be equal, by as much as 6% for a soft centre in a narrow gap, and so a splitting of that size doesn't show a real distortion. A guest's move off its site may be false too. Orbitals are Kohn–Sham ones at the supercell's one k-point, which misses the band edges, and count from that functional's own valence-band top with no correction for the cell's charge, so they aren't transition levels. The nearest atoms needn't all be bonded.", "host_band_edges_on_r²SCAN's_structure_with_the_mean_potentials_aligned": {"r²SCAN": {"valence_band_top_eV": 0.0, "conduction_band_bottom_eV": 0.29}, "HSE06": {"valence_band_top_eV": -0.31, "conduction_band_bottom_eV": 0.43}}, "host_static_permittivity_in_r²SCAN_principal_values": [49.6, 49.6, 49.6], "r²SCAN": {"moments_and_shares": "within VASP's atomic spheres", "nearest_atoms_of_the_replaced_atom_Å": {"Ru": [2.38, 2.41, 2.41, 2.42, 2.69, 2.69, 2.69], "Si": [2.92, 2.92, 2.93, 2.93, 2.93]}, "by_charge": {"+1": {"nearest_atoms_Å": {"Ru": [2.39, 2.4, 2.4, 2.66, 2.75, 2.79, 2.79], "Si": [2.99, 3.0, 3.0, 3.03, 3.04]}, "guest_off_its_site_Å": 0.09, "largest_move_of_a_host_atom_Å": 0.2, "the_cell's_moment_μB": 0, "highest_filled_orbital": {"eV": -0.04, "percent_on_the_guest": 3}, "lowest_empty_orbital": {"eV": 0.24, "percent_on_the_guest": 1}}, "0": {"nearest_atoms_Å": {"Ru": [2.39, 2.4, 2.4, 2.69, 2.77, 2.79, 2.81], "Si": [2.98, 2.99, 2.99, 3.05, 3.05]}, "guest_off_its_site_Å": 0.12, "the_cell's_moment_μB": 1, "moment_on_the_guest_μB": 0.01, "highest_filled_orbital": {"eV": 0.14, "percent_on_the_guest": 1}, "lowest_empty_orbital": {"eV": 0.26, "percent_on_the_guest": 1}}}}, "HSE06": {"moments_and_shares": "Hirshfeld's and Voronoi's, in our DFT code", "nearest_atoms_of_the_replaced_atom_Å": {"Ru": [2.37, 2.4, 2.4, 2.41, 2.7, 2.71, 2.71], "Si": [2.92, 2.92, 2.93, 2.93, 2.93]}, "by_charge": {"+3": {"is_settled": false, "nearest_atoms_Å": {"Ru": [2.38, 2.39, 2.39, 2.4, 2.77, 2.77, 2.78], "Si": [3.02, 3.02, 3.03, 3.03, 3.04]}, "guest_off_its_site_Å": 0.03, "largest_move_of_a_host_atom_Å": 0.11, "the_cell's_moment_μB": 0, "highest_filled_orbital": {"eV": -0.23, "percent_on_the_guest": 1}, "lowest_empty_orbital": {"eV": 0.59, "percent_on_the_guest": 4}}, "+1": {"nearest_atoms_Å": {"Ru": [2.35, 2.35, 2.36, 2.73, 2.8, 2.8, 2.81], "Si": [2.97, 2.98, 2.99, 3.04, 3.05]}, "guest_off_its_site_Å": 0.12, "largest_move_of_a_host_atom_Å": 0.24, "the_cell's_moment_μB": 0, "highest_filled_orbital": {"eV": -0.08, "percent_on_the_guest": 6}, "lowest_empty_orbital": {"eV": 0.68, "percent_on_the_guest": 1}}, "0": {"nearest_atoms_Å": {"Ru": [2.35, 2.35, 2.36, 2.76, 2.82, 2.82, 2.84], "Si": [2.96, 2.97, 2.97, 3.06, 3.06]}, "guest_off_its_site_Å": 0.17, "largest_move_of_a_host_atom_Å": 0.22, "the_cell's_moment_μB": 1, "moment_on_the_guest_μB": 0.0, "highest_filled_orbital": {"eV": 0.08, "percent_on_the_guest": 1}, "lowest_empty_orbital": {"eV": 0.68, "percent_on_the_guest": 1}}, "-1": {"is_settled": false, "nearest_atoms_Å": {"Ru": [2.34, 2.35, 2.36, 2.76, 2.82, 2.83, 2.84], "Si": [2.96, 2.97, 2.98, 3.06, 3.06]}, "guest_off_its_site_Å": 0.16, "largest_move_of_a_host_atom_Å": 0.23, "the_cell's_moment_μB": 2, "moment_on_the_guest_μB": 0.01, "highest_filled_orbital": {"eV": 0.16, "percent_on_the_guest": 1}, "lowest_empty_orbital": {"eV": 0.73, "percent_on_the_guest": 1}}}}, "DD-RSH-CAM": {"moments_and_shares": "Hirshfeld's and Voronoi's, in our DFT code", "nearest_atoms_of_the_replaced_atom_Å": {"Ru": [2.38, 2.41, 2.41, 2.41, 2.69, 2.7, 2.7], "Si": [2.92, 2.92, 2.93, 2.93, 2.93]}, "by_charge": {"+1": {"nearest_atoms_Å": {"Ru": [2.37, 2.37, 2.38, 2.69, 2.78, 2.79, 2.79], "Si": [2.99, 2.99, 2.99, 3.03, 3.03]}, "guest_off_its_site_Å": 0.09, "largest_move_of_a_host_atom_Å": 0.22, "the_cell's_moment_μB": 0, "highest_filled_orbital": {"eV": -0.07, "percent_on_the_guest": 5}, "lowest_empty_orbital": {"eV": 0.42, "percent_on_the_guest": 1}}, "0": {"nearest_atoms_Å": {"Ru": [2.37, 2.37, 2.38, 2.72, 2.8, 2.8, 2.81], "Si": [2.97, 2.98, 2.98, 3.04, 3.05]}, "guest_off_its_site_Å": 0.13, "largest_move_of_a_host_atom_Å": 0.21, "the_cell's_moment_μB": 1, "moment_on_the_guest_μB": 0.0, "highest_filled_orbital": {"eV": 0.05, "percent_on_the_guest": 1}, "lowest_empty_orbital": {"eV": 0.41, "percent_on_the_guest": 1}}, "-1": {"is_settled": false, "nearest_atoms_Å": {"Ru": [2.37, 2.37, 2.38, 2.73, 2.81, 2.81, 2.81], "Si": [2.97, 2.98, 2.99, 3.04, 3.05]}, "guest_off_its_site_Å": 0.14, "largest_move_of_a_host_atom_Å": 0.22, "the_cell's_moment_μB": 2, "moment_on_the_guest_μB": 0.0, "highest_filled_orbital": {"eV": 0.11, "percent_on_the_guest": 1}, "lowest_empty_orbital": {"eV": 0.46, "percent_on_the_guest": 2}}}}}, "structure": {"host": {"relaxed_in": "r²SCAN", "relaxed_by": "our DFT code", "cell": {"a": 4.705}, "sites": [["Ru", "4a", 0.1206, 0.1206, 0.1206], ["Si", "4a", 0.4124, 0.4124, 0.4124]], "starting_structure": "a calculated one from the Materials Project"}, "defect_in_r²SCAN": {"supercell_vectors_Å": [[0.0, -4.705, -9.41], [-9.41, 0.0, 4.705], [-4.705, 9.41, 0.0]], "the_16_nearest_atoms_from_the_guest_by_charge_Å": {"+1": [["Ru", 2.17, 0.98, -0.19], ["Ru", 0.99, -0.18, 2.17], ["Ru", -0.15, 2.18, 0.99], ["Ru", -1.53, -1.54, -1.55], ["Ru", -0.2, -2.59, 0.91], ["Ru", -2.62, 0.92, -0.21], ["Ru", 0.93, -0.21, -2.62], ["Si", -1.64, 0.85, 2.35], ["Si", 2.37, -1.63, 0.83], ["Si", 0.84, 2.37, -1.63], ["Si", -2.46, -1.61, 0.75], ["Si", -1.62, 0.76, -2.45], ["Si", 0.77, -2.45, -1.63], ["Ru", -1.41, -1.39, 3.24], ["Ru", -1.4, 3.26, -1.4], ["Ru", 3.26, -1.41, -1.41]], "0": [["Ru", 2.17, 0.97, -0.2], ["Ru", -0.2, 2.18, 0.97], ["Ru", 0.98, -0.21, 2.18], ["Ru", -1.55, -1.55, -1.56], ["Ru", -0.22, -2.61, 0.9], ["Ru", 0.91, -0.23, -2.63], ["Ru", -2.65, 0.9, -0.23], ["Si", 0.82, 2.35, -1.63], ["Si", 2.34, -1.66, 0.82], ["Si", -1.66, 0.83, 2.34], ["Si", -2.47, -1.62, 0.74], ["Si", -1.64, 0.74, -2.46], ["Si", 0.74, -2.46, -1.63], ["Ru", -1.45, -1.4, 3.23], ["Ru", -1.43, 3.24, -1.43], ["Ru", 3.24, -1.44, -1.42]]}}}, "notes": {"on all the methods": ["Charges from +3 to −1 were calculated, in a supercell of 72 atoms whose images lie 10.5 Å apart. There, at one mean-value k-point, away from Γ, VASP relaxed 43 defect structures with PBEsol, and then, with r²SCAN, the best at each charge that the defect held. A relaxation stops, often at its first step in the second functional, once it is predicted to gain under 4 meV more in the first or 8 meV in the second (16 after its first step), and that gain is counted. One that runs out of steps may have up to 50 meV left. The size correction (after Kumagai and Oba) uses a static permittivity of 50. Across a direct gap of only 0.43 eV that permittivity may be too large, and so the correction too small. Of the structures in PBEsol, 24 began from random distortions, at charges of +3, +1, 0 and −1, and nine of these came to no usable end. Where PBEsol left other forms near the best there, the lowest few were relaxed in r²SCAN too. That stage found no clearly lower state that is counted.", "Only the nearest neighbours are listed, so longer bonds may be left out.", "Every value leaves out spin–orbit coupling, which in r²SCAN narrows the host's gap by 0.07 eV (25%).", "The host was relaxed with its symmetry kept. On a coarser k-mesh that both codes took, VASP's gap with the supercell's PAW files differs from our DFT code's in HSE06 by −0.002 eV (−0.3%), and in DD-RSH-CAM by −0.002 eV (−0.4%).", "DD-RSH-CAM's share of exact exchange comes from the electronic permittivity in r²SCAN, and wasn't made self-consistent. Fitted to the screening in the random-phase approximation on r²SCAN's bands, its inverse range is 1.54 Å⁻¹.", "The search can still miss a lower structure. In 91 settled defects of a random sample, twelve further random starting structures at each charge that they held lowered the least energy at some Fermi level by over 0.1 eV in 11, in r²SCAN's first supercell. The median of those falls was 0.4 eV (17% of the gap), and the largest 1.9 eV. Counting unstable charges too, 27 of 424 states fell by over 0.1 eV. This record's values include no such further random structures.", "To scale any error here, 0.1 eV is 13% of this crystal's gap in HSE06. The tests and other runs of ours that the methods' notes cite mostly used earlier builds of the programs."], "on r²SCAN": ["Aligned by the mean electrostatic potential, HSE06's valence-band top lies 0.31 eV below r²SCAN's, and its conduction-band bottom 0.14 eV above r²SCAN's, whose gap is 0.29 eV with the supercell's settings. Unless it is said below, a deep level stays put while those edges move, so its depth changes by that edge's shift.", "With r²SCAN, VASP also relaxed the states that are stable or nearly so in a larger supercell, of 160 atoms whose images lie 14.1 Å apart, and corrected them likewise. That changed their energies by +0.05 eV at +3, 0.00 eV at +1 and +0.03 eV at 0. In that cell they and the perfect crystal were last relaxed with four k-points in place of one, which by itself changed their energies by up to 0.01 eV, except that a state with a trapped or a widely spread carrier kept one, and takes that change from a state without it. The results include those changes, while the structures are the first cell's. Any other charge takes the change of the nearest one that was repeated. Counting from the valence-band top, the first cell alone gave (+1/0) at 0.62 eV.", "At a charge of 0 the electron has a wide orbital made of the band's own states, so that electron's energy is counted from the conduction-band bottom, and moves with it from r²SCAN to HSE06.", "At a charge of +1, it has 7 Ru at 2.39 to 2.79 Å, where Si had 7 Ru at 2.38 to 2.70 Å. At a charge of 0, with one unpaired electron and 46% of the atoms' spin on four Ru, it has 7 Ru at 2.39 to 2.81 Å, where Si had 7 Ru at 2.38 to 2.70 Å.", "These further numbers aren't settled. A state at a charge of −1 isn't counted, since a carrier is too loosely held for this method to be trusted on its energy. If it is counted, then by r²SCAN's own states, at +3, +1, 0 and −1, (0/−1) lies 0.01 eV below the conduction-band bottom. A carrier in a wide orbital is counted from its band edge there, and moves with it from r²SCAN to HSE06. The energy of so spread an electron depends on the cell. At its one k-point, the perfect crystal's lowest empty level lies 0.01 eV above the conduction-band bottom.", "Br₂ is taken as no richer than at 1000 K and 1 bar, and all else is at 0 K.", "The level (+1/0) is probably shallow, since nearly all of its depth is the correction for the cell's size. At a charge of +3, where it isn't stable, the last carriers may be the band's own, which only so small a cell holds near the defect.", "The chemical potentials rest on energies at 0 K in r²SCAN, by our DFT code, of the elements, the host and any competing phases, each relaxed within its symmetry and searched for lower magnetic states in small cells. Those phases were picked from lists of known and predicted crystals by earlier calculations and learned potentials' estimates, so one may have been missed. Unmeasured cells that seem to be only the host with a little of the guest weren't counted."], "on HSE06": ["Our DFT code then relaxed the perfect cell and five of the defect's structures in HSE06, on the same lattice. The perfect cell's atoms moved by up to 0.02 Å, which gained 0.09 eV, and the defect's structures were given the same moves beforehand. The valence-band top and the gap of 0.74 eV are HSE06's by our DFT code for the crystal's own cell, whose atoms were relaxed likewise, but on a k-mesh and with its symmetry kept. That hardly changed the gap.", "A carrier that is widely spread in r²SCAN isn't shown to be localised in the hybrid. Such an electron's level is less sure.", "A charge of +3 or −1 isn't counted, since its last carriers may belong to the host, and stay near the defect only in so small a cell. But it may be a real state of the defect.", "At each structure's end our DFT code searched for a lower electronic state, with the net spin free. The atoms were held in that search, so it can miss a state that is lower only once they have moved. For the states that count it found none more than 0.03 eV lower.", "At a charge of −1 the defect was also relaxed from the structure and spin that it has in DD-RSH-CAM, which gave the state that counts, whose gain on relaxing is from there.", "With r²SCAN, VASP also relaxed the states that are stable or nearly so in a larger supercell, of 160 atoms whose images lie 14.1 Å apart, and corrected them likewise. That changed their energies by +0.05 eV at +3, 0.00 eV at +1 and +0.03 eV at 0. In that cell they and the perfect crystal were last relaxed with four k-points in place of one, which by itself changed their energies by up to 0.01 eV, except that a state with a trapped or a widely spread carrier kept one, and takes that change from a state without it. HSE06 wasn't run in that cell, and its energies at those charges are given the same changes. Any other charge takes the change of the nearest one that was repeated.", "As the Fermi level rises through the gap, the defect's charge seems to go from +3 to +1, then 0, then −1. (+3/+1) isn't settled, and came out 0.11 eV above the valence-band top and 0.63 eV below the conduction-band bottom. It takes more than one electron at once, and there the charge +2 lies at most 0.11 eV higher (which is what a free hole adds to the charge of +1), so the size of any negative U isn't known. (+1/0) lies 0.43 eV above the valence-band top and 0.32 eV below the conduction-band bottom. (0/−1) isn't settled, and came out 0.48 eV above the valence-band top and 0.26 eV below the conduction-band bottom.", "Counting from the valence-band top, the study from r²SCAN's energies, in the same gap, has (+1/0) at 0.65 eV.", "At a charge of +3, it has 7 Ru at 2.38 to 2.78 Å, where Si had 7 Ru at 2.36 to 2.72 Å. At a charge of +1, it has 7 Ru at 2.35 to 2.81 Å, where Si had 7 Ru at 2.36 to 2.72 Å. At a charge of 0, with one unpaired electron and 60% of the atoms' spin on three Ru, it has 7 Ru at 2.35 to 2.84 Å, where Si had 7 Ru at 2.36 to 2.72 Å. At a charge of −1, with two unpaired electrons and 42% of the atoms' spin on three Ru, it has 7 Ru at 2.34 to 2.84 Å, where Si had 7 Ru at 2.36 to 2.72 Å.", "The defect's own relaxation in HSE06 gained 0.04 eV at +3, 0.04 eV at +1, 0.05 eV at 0 and 0.02 eV at −1.", "The following capture's numbers are only for information, and aren't settled, since a carrier has a wide orbital, which so small a cell confines. At a charge of 0 the defect can capture a hole from the valence-band top, which frees 0.43 eV. The atoms then move, by 1.2 amu^½ Å in mass-weighted distance, and give 0.12 eV to phonons, so the emission peaks at 0.30 eV. Of that relaxation, 0.02 eV is the correction for the cell's size, mostly for the ions' polarisation beyond it. The motion and its forces are only those within the cell. By the forces that set off that motion, the phonons' mean energy is 32 meV, and so the Huang–Rhys factor is 3.7. That makes the band 0.15 eV wide at half its height in the cold, and 0.20 eV at 300 K. The two states' parabolas cross 0.19 eV up, which is the classical barrier to capture without light. Any error in HSE06's gap passes into these energies.", "That near the valence-band top, and at so high a charge, (+3/+1) may not lie in the gap at all, given the error of the correction for the cell's size."], "on DD-RSH-CAM": ["Our DFT code then relaxed the perfect cell and five of the defect's structures in DD-RSH-CAM, on the same lattice. The perfect cell's atoms moved by up to 0.01 Å, which gained 0.03 eV, and the defect's structures were given the same moves beforehand. The valence-band top and the gap of 0.47 eV are DD-RSH-CAM's by our DFT code for the crystal's own cell, whose atoms were relaxed likewise, but on a k-mesh and with its symmetry kept. That hardly changed the gap. DD-RSH-CAM's share of exact exchange falls from 100% at short range to 3% at long range, which is the inverse of the crystal's electronic permittivity, and is half way between at 0.3 Å. Where a band edge is made of d levels whose shell isn't full, DD-RSH-CAM's gap can be far too wide: by 1 to 3 eV in the monoxides from MnO to NiO (Liu et al., 2020, J. Phys.: Condens. Matter 32, 015502). In our tests it is 0.7 eV too wide in TiO₂, whose shell is empty, and in LiCoO₂, whose cobalt has no moment, it is 6.5 eV where HSE06 gives 4.2.", "A carrier that is widely spread in r²SCAN isn't shown to be localised in the hybrid. Such an electron's level is less sure.", "A charge of −1 isn't counted, since its last carriers may belong to the host, and stay near the defect only in so small a cell. But it may be a real state of the defect.", "At each structure's end our DFT code searched for a lower electronic state, with the net spin free. The atoms were held in that search, so it can miss a state that is lower only once they have moved. At a charge of −1 the state that counts is that search's, with two unpaired electrons, and lies 0.08 eV below the state with no net spin from which the search began, which is part of its gain on relaxing.", "At a charge of −1 the defect was also relaxed from the structure and spin that it has in HSE06, which gave no clearly lower state that it holds tightly.", "With r²SCAN, VASP also relaxed the states that are stable or nearly so in a larger supercell, of 160 atoms whose images lie 14.1 Å apart, and corrected them likewise. That changed their energies by +0.05 eV at +3, 0.00 eV at +1 and +0.03 eV at 0. In that cell they and the perfect crystal were last relaxed with four k-points in place of one, which by itself changed their energies by up to 0.01 eV, except that a state with a trapped or a widely spread carrier kept one, and takes that change from a state without it. DD-RSH-CAM wasn't run in that cell, and its energies at those charges are given the same changes. Any other charge takes the change of the nearest one that was repeated.", "As the Fermi level rises through the gap, the defect's charge seems to go from +1 to 0, then −1. (+1/0) lies 0.25 eV above the valence-band top and 0.21 eV below the conduction-band bottom. (0/−1) isn't settled, and came out 0.29 eV above the valence-band top and 0.17 eV below the conduction-band bottom.", "Counting from the valence-band top, the study from r²SCAN's energies, in HSE06's gap of 0.7 eV, has (+1/0) at 0.65 eV. That puts (+1/0) 0.09 eV below HSE06's conduction-band bottom.", "At a charge of +1, it has 7 Ru at 2.37 to 2.79 Å, where Si had 7 Ru at 2.37 to 2.71 Å. At a charge of 0, with one unpaired electron and 53% of the atoms' spin on three Ru, it has 7 Ru at 2.37 to 2.81 Å, where Si had 7 Ru at 2.37 to 2.71 Å. At a charge of −1, with two unpaired electrons and 38% of the atoms' spin on three Ru, it has 7 Ru at 2.37 to 2.81 Å, where Si had 7 Ru at 2.37 to 2.71 Å.", "The defect's own relaxation in DD-RSH-CAM gained 0.01 eV at +3, 0.02 eV at +1, 0.02 eV at 0 and 0.11 eV at −1.", "The following capture's numbers are only for information, and aren't settled, since a carrier has a wide orbital, which so small a cell confines. At a charge of 0 the defect can capture a hole from the valence-band top, which frees 0.25 eV. The atoms then move, by 1.0 amu^½ Å in mass-weighted distance, and give 0.08 eV to phonons, so the emission peaks at 0.17 eV. Of that relaxation, 0.02 eV is the correction for the cell's size, mostly for the ions' polarisation beyond it. The motion and its forces are only those within the cell. They relax too little within the cell for the phonons' energy to be told from noise, but by a classical estimate the band is 0.15 eV wide at half its height at 300 K. As it came, that energy is 33 meV, for a Huang–Rhys factor of 2.5, which is only for information. The two states' parabolas cross 0.09 eV up, which is the classical barrier to capture without light. Any error in DD-RSH-CAM's gap passes into these energies."]}, "run_times": ["HSE06 single point, with a search for lower states, in our DFT code, 2 runs (72 atoms): 328 to 352 s each on 8 vCPUs (AMD EPYC, Intel Xeon).", "HSE06 relaxation, with a search for lower states, in our DFT code, 6 runs (72 atoms): 187 to 5,417 s each on 8 vCPUs (AMD EPYC, Intel Xeon).", "HSE06 band edges of the host in our DFT code (8 atoms): 9 s on 16 vCPUs (AMD EPYC).", "HSE06 relaxation of the host's own cell in our DFT code (8 atoms): 15 s on 8 vCPUs (AMD EPYC).", "HSE06 band edges of the host in our DFT code (8 atoms): 16 s on 8 vCPUs (Intel Xeon).", "DD-RSH-CAM single point, with a search for lower states, in our DFT code, 2 runs (72 atoms): 119 to 441 s each on 8 vCPUs (AMD EPYC).", "DD-RSH-CAM relaxation, with a search for lower states, in our DFT code, 6 runs (72 atoms): 166 to 3,775 s each on 8 vCPUs (AMD EPYC, Intel Xeon).", "DD-RSH-CAM band edges of the host in our DFT code (8 atoms): 11 s on 16 vCPUs (AMD EPYC).", "DD-RSH-CAM relaxation of the host's own cell in our DFT code (8 atoms): 20 s on 8 vCPUs (AMD EPYC).", "DD-RSH-CAM band edges of the host in our DFT code (8 atoms): 23 s on 8 vCPUs (AMD EPYC).", "HSE06 single point of a reference in our DFT code, 2 runs (2 to 4 atoms): 9 to 12 s each on 8 vCPUs (AMD EPYC).", "r²SCAN single point, with a search for lower states, in our DFT code, 3 runs (72 atoms): 136 to 452 s each on 8 vCPUs (Intel Xeon).", "r²SCAN single point of a reference in our DFT code, 2 runs (2 to 4 atoms): 3 to 6 s each on 8 vCPUs (AMD EPYC, Intel Xeon)."]}